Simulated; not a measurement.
{"formula": "CsAgIrF6", "space_group": "C2", "property": "electric field gradients and quadrupole couplings", "method": {"name": "r²SCAN", "program": "dft", "known_error": "These runs use the DFT code's usual PAW data, as the ground state did."}, "notes": ["The gradients are for atoms at rest. Vzz is the tensor's principal value of largest size. A coupling is the size of eQVzz/h, for the isotope's tabulated quadrupole moment Q (Stone, IAEA, INDC(NDS)-0833, 2021). A site's number counts its element's sites in the structure's order.", "Spin–orbit coupling is left out, which can move the gradients at and beside Ir. In our tests it moved some heavy elements' by next to nothing, and Bi's in Bi₂Se₃ by over half.", "The gradients are those of the magnetic state, whose order, uneven filling of the orbitals or slight distortion can give a site a gradient or an asymmetry that the structure's symmetry forbids. Where it makes a site's atoms differ, the largest is given. An NQR line leaves out the hyperfine field of that order, which would split it.", "The gradient at Ir depends on how its open d shell is filled, which spin–orbit coupling, left out here, can change. In our tests on four salts of Fe with nearly degenerate d orbitals, the splittings were mostly 1.6 to 3 times too large.", "The remaining notes are on the crystal's structure and ground state.", "The magnetic orders were compared without spin–orbit coupling, which is strong on Ir, and can change which is lowest.", "r²SCAN can choose the wrong magnetic order, or give one to a crystal that really has none."], "caution": "The crystal's structure or ground state is in some doubt; see the notes after the results.", "values": {"sites": {"Cs": {"Vzz_1e21_V_per_m2": -5.48, "asymmetry": 0.45, "isotope": "133Cs", "quadrupole_coupling_size_MHz": 0.454, "highest_NQR_line_MHz": 0.095}, "Ag": {"Vzz_1e21_V_per_m2": 6.08, "asymmetry": 0.59}, "Ir": {"Vzz_1e21_V_per_m2": -42.8, "asymmetry": 0.03, "Vzz_axis": "towards a neighbouring F", "isotope": "191Ir", "quadrupole_coupling_size_MHz": 844, "highest_NQR_line_MHz": 422}, "F1": {"Vzz_1e21_V_per_m2": 15.7, "asymmetry": 0.62}, "F2": {"Vzz_1e21_V_per_m2": 14.9, "asymmetry": 0.21}, "F3": {"Vzz_1e21_V_per_m2": 16.7, "asymmetry": 0.29}}}, "structure": {"cell": {"a": 6.24, "b": 10.065, "c": 6.066, "beta": 91.22}, "sites": [["Cs", "2a", 0, 0, 0], ["Ag", "2b", 0, 0.6871, 0.5], ["Ir", "2b", 0, 0.3371, 0.5], ["F", "4c", 0.1365, 0.4765, 0.6705], ["F", "4c", 0.1464, 0.2037, 0.6745], ["F", "4c", 0.2461, 0.8328, 0.6916]], "relaxed_in": "r²SCAN", "starting_structure": "a calculated one from the Alexandria database"}, "ground_state": {"method": "r²SCAN", "program": "dft", "energy_above_hull_meV_per_atom": 26, "magnetic_order": "ferromagnetic", "kind_of_order_is_decided_in_this_method": false}, "notes_on_the_results": {"notes": ["By Löwdin's projections in the DFT code, Ir's d orbitals hold 6.72 electrons, and dxy + dx²−y² − (dxz + dyz)/2 − dz² is −0.65, with z along the axis of Vzz. These counts move charge from anions to cations, so they compare only between sites with like neighbours, and to about 0.03 electron. A positive imbalance makes Vzz more positive, but uneven p orbitals, which aren't counted, often outweigh it.", "The gradient at Ir is less sure than the known error says.", "The remaining notes are on the crystal's structure and ground state.", "The crystal's relaxation began in space group P312 with 9 atoms in the primitive cell, and didn't keep that symmetry.", "The magnetic order is undecided, since the lowest states are too close to rank with confidence.", "Without a U, the gap in r²SCAN of a compound with moments on an open d shell can be several times too narrow.", "We don't give the band gap with spin–orbit coupling, which is in doubt."]}, "run_times": {"this_property": ["r²SCAN single point with electric field gradients (9 atoms, 192 k-points, spin-polarised): 70 s on 4 vCPUs (Intel Xeon).", "r²SCAN single point (9 atoms, 192 k-points, spin-polarised): 34 s on 16 vCPUs (Intel Xeon).", "Together these used 14 vCPU-minutes."]}}